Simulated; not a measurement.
{"material": "amorphous Al₀.₇Er₀.₃O₁.₅ on GaAs", "family": "amorphous insulators on silicon, germanium and other cubic channels", "design": {"channel": "GaAs", "host": "Al", "guest": "Er", "share": 0.3, "nitrogen": 0}, "what": "one cell of amorphous Al₀.₇Er₀.₃O₁.₅", "formula": "Al32Er14O69", "method": "Quenched from the melt with the learned potential PET-MAD, which also gave the vibrations, and relaxed with its cell in r²SCAN (our DFT code). The gap with vibrations is from one snapshot, so its difference from the gap at rest is noisy. A gap is at Γ. It passes over one filled level for every 20 anions, and up to as many empty ones that are spread over fewer than ten atoms. Our DFT code is version 0.2.0, and VASP is version 6.6.1, in our patched build r10. PET-MAD gives forces in two ways, as the gradient of its energy and by a quicker direct prediction, which needn't agree with it. This cell was quenched with the gradient, and the glasses in the method's own check against measurements with the direct forces. The optical permittivity is from r²SCAN in VASP.", "check_against_measurements": {"summary": "This method failed its check, against internal photoemission from one group on 12 channels and photoemission from seven groups on silicon. Between channels, a change in the insulator's conduction edge over the channel's valence edge was 0.68 eV off (root mean square), where 0.5 was allowed and predicting no change gives 0.70. A change of insulator was 0.69 eV off for electrons, against 0.64, and 0.87 for holes, against 0.92. Without silica, both were about twice as far off as predicting no change. Against internal photoemission, the conduction edges of insulators other than silica lay 0.5 eV too low on silicon, on average, and 0.5 eV too high on germanium. Barriers for holes were 0.7 eV too high on average, and Al₂O₃'s and HfO₂'s on silicon 0.9 to 2.3 eV too high. Nine of the alloy channels weren't compared, SiGe among them. The channel's gap, which the barrier for electrons subtracts, is unchecked, as are the density, the permittivity and the bonds.", "properties": {}}, "known_limit": "Where our DFT code holds a lanthanide's 4f shell in the core, it uses pslibrary's PAW files with an added f projector. That projector was set by agreement with VASP, so a repeat in VASP isn't wholly independent.", "caveats": ["The learned potential treated Er as Y. DFT has Er with its 4f shell in the core, so the edges leave out any 4f levels.", "By our own rule, a cell is partly crystallised if its cations' strongest Bragg peak is over half a perfect crystal's. Glassy ones have 0.15 to 0.4 of it, and some lie between.", "The hybrid's gaps of these glasses can miss those of real films by about 2 eV either way. Silica's is 9.9 eV against a measured 8.9 (Afanas'ev and Stesmans, 2000)."], "quench_ps": 14.1, "partly_crystallised": false, "density_g_cm3": 5.162, "optical_permittivity_zz": 3.095, "gap_ev": {"r2scan": 4.34, "hse06": 5.395, "dielectric_dependent_pbe0": 6.854, "dielectric_dependent_pbe0_with_vibrations": 6.612}, "cations": {"Al": {"anions_around": 4.281, "median_bond_angstrom": 1.778}, "Er": {"anions_around": 6.929, "median_bond_angstrom": 2.322}}, "largest_force_left_ev_angstrom": 0.034, "structure_from_learned_potential": {"lattice_angstrom": [[11.24, 0.0, 0.0], [0.0, 11.24, 0.0], [0.0, 0.0, 11.24]], "sites_fractional": [["O", 0.228, 0.2839, 0.7372], ["O", 0.8833, 0.0927, 0.9078], ["O", 0.7341, 0.9129, 0.9791], ["O", 0.0125, 0.3913, 0.6378], ["Al", 0.8929, 0.1667, 0.3232], ["O", 0.3257, 0.8759, 0.5179], ["O", 0.1105, 0.0796, 0.7563], ["Al", 0.9692, 0.0297, 0.7931], ["Er", 0.5901, 0.393, 0.9433], ["Al", 0.0962, 0.9668, 0.3516], ["O", 0.7341, 0.6936, 0.3287], ["Al", 0.8829, 0.8595, 0.9587], ["Al", 0.4352, 0.9063, 0.4139], ["O", 0.5824, 0.8018, 0.7555], ["Al", 0.6898, 0.8248, 0.6398], ["O", 0.9989, 0.5853, 0.1655], ["Al", 0.1135, 0.7777, 0.8354], ["Er", 0.8847, 0.2684, 0.9915], ["Al", 0.1781, 0.187, 0.8477], ["Al", 0.0386, 0.3646, 0.4798], ["O", 0.9753, 0.8232, 0.32], ["O", 0.4061, 0.0632, 0.6969], ["O", 0.286, 0.4942, 0.78], ["O", 0.8277, 0.8141, 0.71], ["Al", 0.9463, 0.8177, 0.4729], ["Al", 0.5164, 0.6535, 0.7208], ["O", 0.6595, 0.6751, 0.5861], ["O", 0.0859, 0.2344, 0.9644], ["O", 0.9714, 0.0413, 0.2767], ["O", 0.2004, 0.697, 0.3698], ["O", 0.0692, 0.9082, 0.5075], ["Al", 0.8576, 0.4013, 0.6908], ["O", 0.8711, 0.0672, 0.6787], ["Er", 0.2283, 0.7036, 0.5699], ["Er", 0.6477, 0.0608, 0.0834], ["O", 0.4191, 0.9084, 0.2591], ["Er", 0.3144, 0.5811, 0.954], ["Al", 0.7005, 0.8412, 0.361], ["O", 0.3596, 0.2589, 0.3691], ["O", 0.004, 0.8891, 0.8591], ["O", 0.4842, 0.0568, 0.4511], ["O", 0.466, 0.6657, 0.3299], ["O", 0.4685, 0.2923, 0.822], ["O", 0.3226, 0.472, 0.3231], ["Al", 0.4171, 0.4095, 0.7291], ["Er", 0.4121, 0.8886, 0.8377], ["O", 0.9849, 0.3424, 0.1556], ["O", 0.7019, 0.5456, 0.9807], ["O", 0.4808, 0.145, 0.192], ["O", 0.5409, 0.5043, 0.7663], ["Er", 0.387, 0.3529, 0.1816], ["Er", 0.1098, 0.7516, 0.1867], ["Al", 0.4265, 0.7928, 0.1526], ["Er", 0.3111, 0.0357, 0.1333], ["O", 0.85, 0.7099, 0.9268], ["Er", 0.7167, 0.1381, 0.795], ["O", 0.7375, 0.9356, 0.2407], ["O", 0.8022, 0.8881, 0.4806], ["O", 0.3861, 0.8885, 0.0304], ["O", 0.6089, 0.2159, 0.626], ["Al", 0.539, 0.657, 0.4763], ["Al", 0.3182, 0.6252, 0.3025], ["O", 0.2271, 0.5061, 0.5593], ["Al", 0.9151, 0.688, 0.6914], ["O", 0.5977, 0.5072, 0.4359], ["O", 0.4276, 0.4521, 0.0246], ["O", 0.1268, 0.679, 0.9673], ["O", 0.1755, 0.9306, 0.219], ["O", 0.8037, 0.3193, 0.8106], ["O", 0.1834, 0.4504, 0.0569], ["O", 0.1971, 0.0732, 0.4102], ["O", 0.1871, 0.3124, 0.4843], ["O", 0.6054, 0.2734, 0.384], ["Al", 0.1744, 0.4214, 0.6841], ["Al", 0.6056, 0.3543, 0.5287], ["Al", 0.0577, 0.5435, 0.0269], ["Al", 0.1234, 0.3102, 0.0941], ["O", 0.8055, 0.1381, 0.4437], ["O", 0.656, 0.9888, 0.6269], ["Al", 0.8363, 0.5591, 0.9012], ["Er", 0.7938, 0.5566, 0.4617], ["O", 0.4441, 0.6951, 0.8686], ["Al", 0.4884, 0.1743, 0.349], ["O", 0.3093, 0.6815, 0.1523], ["Al", 0.5317, 0.0846, 0.5988], ["O", 0.7864, 0.2041, 0.206], ["O", 0.7604, 0.3942, 0.5685], ["O", 0.4264, 0.6597, 0.5912], ["Al", 0.8925, 0.9176, 0.2214], ["Er", 0.6203, 0.578, 0.2227], ["O", 0.0191, 0.2472, 0.3733], ["Al", 0.6936, 0.3201, 0.2595], ["O", 0.0688, 0.6829, 0.7215], ["O", 0.9287, 0.6798, 0.535], ["Er", 0.6474, 0.7409, 0.9434], ["O", 0.3014, 0.1185, 0.9255], ["O", 0.2151, 0.2282, 0.1922], ["O", 0.9766, 0.4791, 0.3976], ["O", 0.5632, 0.7302, 0.1139], ["Al", 0.1907, 0.2179, 0.3576], ["O", 0.9511, 0.4671, 0.9467], ["O", 0.7848, 0.4511, 0.2707], ["O", 0.5423, 0.0542, 0.8918], ["Al", 0.9424, 0.4632, 0.2468], ["Al", 0.4278, 0.1467, 0.8366], ["Al", 0.3197, 0.4006, 0.4688], ["O", 0.2383, 0.842, 0.7616], ["O", 0.5844, 0.3846, 0.1693], ["O", 0.6865, 0.221, 0.9846], ["Er", 0.2198, 0.0143, 0.6014], ["O", 0.9544, 0.8608, 0.0949], ["O", 0.8473, 0.5527, 0.7424], ["O", 0.5694, 0.8306, 0.4464], ["O", 0.4414, 0.3792, 0.5727], ["Al", 0.7934, 0.0348, 0.5503]]}, "structure_after_r2scan": {"lattice_angstrom": [[11.179, 0.08, 0.233], [0.08, 11.436, 0.164], [0.233, 0.164, 10.85]], "sites_fractional": [["O", 0.242, 0.2962, 0.7429], ["O", 0.8879, 0.1033, 0.9121], ["O", 0.7368, 0.912, 0.9672], ["O", 0.0097, 0.3879, 0.6517], ["Al", 0.9005, 0.1703, 0.3222], ["O", 0.3265, 0.8697, 0.5125], ["O", 0.1156, 0.0897, 0.7524], ["Al", 0.9734, 0.0384, 0.794], ["Er", 0.5946, 0.3922, 0.9416], ["Al", 0.1019, 0.969, 0.3493], ["O", 0.728, 0.69, 0.3202], ["Al", 0.8842, 0.8544, 0.9564], ["Al", 0.4438, 0.9079, 0.4126], ["O", 0.5661, 0.8027, 0.7396], ["Al", 0.6797, 0.8206, 0.6216], ["O", 0.0056, 0.588, 0.1725], ["Al", 0.1098, 0.7781, 0.8296], ["Er", 0.8814, 0.2659, 0.0041], ["Al", 0.1813, 0.1905, 0.8475], ["Al", 0.0358, 0.3584, 0.4885], ["O", 0.9774, 0.8287, 0.3157], ["O", 0.4023, 0.0618, 0.7003], ["O", 0.2731, 0.5016, 0.788], ["O", 0.8012, 0.796, 0.7205], ["Al", 0.9489, 0.8144, 0.4729], ["Al", 0.5086, 0.6485, 0.7171], ["O", 0.6525, 0.6646, 0.5849], ["O", 0.0833, 0.2416, 0.9637], ["O", 0.9812, 0.0473, 0.269], ["O", 0.1992, 0.6942, 0.3694], ["O", 0.0673, 0.9069, 0.5087], ["Al", 0.8508, 0.4046, 0.6991], ["O", 0.8709, 0.063, 0.6797], ["Er", 0.2289, 0.6989, 0.568], ["Er", 0.6371, 0.0494, 0.0793], ["O", 0.4354, 0.9122, 0.2522], ["Er", 0.3168, 0.5836, 0.9584], ["Al", 0.7061, 0.8364, 0.3524], ["O", 0.3626, 0.2601, 0.3727], ["O", 0.9989, 0.8908, 0.8438], ["O", 0.4865, 0.0553, 0.4523], ["O", 0.4679, 0.6697, 0.3198], ["O", 0.4629, 0.2904, 0.8425], ["O", 0.3302, 0.473, 0.3197], ["Al", 0.4011, 0.4014, 0.7419], ["Er", 0.407, 0.8862, 0.8312], ["O", 0.9893, 0.3417, 0.166], ["O", 0.6935, 0.5511, 0.9849], ["O", 0.4816, 0.1459, 0.1897], ["O", 0.5256, 0.4998, 0.7711], ["Er", 0.3917, 0.3517, 0.1802], ["Er", 0.1132, 0.7529, 0.183], ["Al", 0.4319, 0.7954, 0.1465], ["Er", 0.316, 0.038, 0.1342], ["O", 0.8583, 0.7054, 0.9364], ["Er", 0.7187, 0.1412, 0.8016], ["O", 0.7454, 0.9387, 0.2339], ["O", 0.8001, 0.8801, 0.4828], ["O", 0.3855, 0.8947, 0.026], ["O", 0.6056, 0.2139, 0.6368], ["Al", 0.538, 0.6498, 0.4684], ["Al", 0.3208, 0.6241, 0.2984], ["O", 0.2233, 0.5065, 0.5582], ["Al", 0.9065, 0.685, 0.6939], ["O", 0.5958, 0.5033, 0.432], ["O", 0.4366, 0.466, 0.0318], ["O", 0.128, 0.6818, 0.9657], ["O", 0.1837, 0.9253, 0.2159], ["O", 0.7915, 0.3251, 0.8253], ["O", 0.1856, 0.4518, 0.0559], ["O", 0.2042, 0.0703, 0.4071], ["O", 0.1867, 0.3136, 0.4885], ["O", 0.6062, 0.2723, 0.3877], ["Al", 0.1688, 0.4278, 0.6919], ["Al", 0.601, 0.3545, 0.5341], ["Al", 0.0604, 0.5459, 0.0269], ["Al", 0.1266, 0.3128, 0.0934], ["O", 0.8023, 0.1281, 0.4382], ["O", 0.6553, 0.9873, 0.6278], ["Al", 0.836, 0.5583, 0.9142], ["Er", 0.7868, 0.5556, 0.4594], ["O", 0.4371, 0.6985, 0.8666], ["Al", 0.4917, 0.1757, 0.3494], ["O", 0.3117, 0.6875, 0.1456], ["Al", 0.5348, 0.0845, 0.6021], ["O", 0.7986, 0.2164, 0.2045], ["O", 0.7552, 0.3958, 0.5752], ["O", 0.4197, 0.6543, 0.5854], ["Al", 0.9027, 0.9286, 0.2143], ["Er", 0.6234, 0.5787, 0.2019], ["O", 0.0217, 0.2389, 0.3883], ["Al", 0.6975, 0.3248, 0.2597], ["O", 0.0631, 0.6868, 0.716], ["O", 0.9196, 0.6773, 0.5319], ["Er", 0.6562, 0.7486, 0.9182], ["O", 0.2976, 0.1177, 0.9325], ["O", 0.2212, 0.2316, 0.192], ["O", 0.9679, 0.4702, 0.4062], ["O", 0.5706, 0.7378, 0.0977], ["Al", 0.1946, 0.2174, 0.363], ["O", 0.9508, 0.4672, 0.9576], ["O", 0.7841, 0.4568, 0.2655], ["O", 0.5454, 0.0519, 0.8925], ["Al", 0.9435, 0.4639, 0.2492], ["Al", 0.4295, 0.1441, 0.8416], ["Al", 0.3197, 0.3993, 0.4711], ["O", 0.2349, 0.8452, 0.7535], ["O", 0.5894, 0.3837, 0.1647], ["O", 0.6816, 0.2111, 0.9922], ["Er", 0.2221, 0.0013, 0.6015], ["O", 0.966, 0.8662, 0.0862], ["O", 0.8433, 0.5511, 0.7503], ["O", 0.5759, 0.8299, 0.4511], ["O", 0.4375, 0.3773, 0.579], ["Al", 0.7943, 0.0272, 0.5516]]}, "run_times": ["r²SCAN and HSE06 on the channel's crystal in our DFT code (8 atoms): 46 s on 16 vCPUs (Intel Xeon).", "melt and quench of the insulator on the channel with PET-MAD, 10 runs (250 atoms): 1,013 to 1,496 s each on 16 vCPUs (AMD EPYC, Intel Xeon).", "r²SCAN relaxation of the stack in our DFT code, 10 runs (250 atoms): 264 to 833 s each on 16 vCPUs (AMD EPYC, Intel Xeon).", "melt, quench and vibrations of the glass with PET-MAD, on its energy's gradient, 6 runs (115 atoms): 2,945 to 4,943 s each on 4 vCPUs (AMD EPYC).", "r²SCAN relaxation of the glass in our DFT code, 6 runs (115 atoms): 120 to 340 s each on 16 vCPUs (AMD EPYC, Intel Xeon).", "levels of the glass in our DFT code, once with HSE06 and twice with dielectric-dependent PBE0, 6 runs (115 atoms): 183 to 378 s each on 16 vCPUs (AMD EPYC, Intel Xeon)."]}